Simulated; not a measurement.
{"formula": "GdPdZn", "space_group": "P-62m", "property": "surface energy and work function", "of": {"face": "(1 1 -2 1)", "terminations": ["PdZn, with Gd at 0.50 Å beneath it as cut", "2 Pd, with 2 Gd at 0.25 Å beneath it as cut"]}, "method": {"name": "r²SCAN on a slab", "program": "dft", "known_error": "In our r²SCAN tests on four faces of Fe and Ni, work functions were 0.25 to 1.0 eV too low, and Fe's mean surface energy matched measurement; other magnets' are untested."}, "notes": ["The slab was started in the crystal's magnetic order, and no other was tried at the face.", "The surface stress is rough: in our test on one face of a metal, it went from 0.8 to 1.9 N/m with the mesh and the thickness.", "The moments are sizes, for each element's outermost atoms, however deep those lie. Each is within a sphere whose radius is about 0.4 of its atom's shortest bond, so a change in that bond at the face changes the value by that alone.", "The cut breaks 13.4 Gd–Zn (3.18 to 3.24 Å), 10.4 Gd–Pd (2.94 to 2.97 Å), 7.4 Pd–Zn (2.64 to 2.80 Å) and 3.0 Zn–Zn (3.12 Å) bonds per nm², for the two new faces together.", "The slab's two sides differ, so its energy and stress are their means, and any pair of numbers is in the order of the terminations.", "The slab is bare and stoichiometric. A learned potential (PET-OMat, with Tb for Gd) chose its cut and starting positions, from which r²SCAN relaxed it, with its middle held. A reconstruction may have been missed, and no other thickness was tried.", "The remaining notes are on the crystal's structure and ground state.", "A real form can lie above another if it is made at high pressure or temperature. DFT can also misrank two forms, as r²SCAN puts rutile above anatase, and hcp Co above bcc.", "A non-collinear magnetic order, of which none was calculated, may be lower.", "r²SCAN can choose the wrong magnetic order in a metal."], "caution": "The crystal's structure or ground state is in some doubt; see the notes after the results.", "structure": {"cell": {"a": 7.306, "c": 3.866}, "sites": [["Gd", "3f", 0.4068, 0, 0], ["Pd", "1a", 0, 0, 0], ["Pd", "2d", "1/3", "2/3", 0.5], ["Zn", "3g", 0.753, 0, 0.5]], "relaxed_in": "r²SCAN", "starting_structure": "a calculated one from the Materials Project", "slab": {"atoms": 36, "thickness_A": 10.6, "surface_cell": {"a": 8.27, "b": 8.27, "gamma": 80.0}}}, "values": {"mean_surface_energy_J_per_m2": 1.13, "work_function_eV": [3.67, 3.32], "mean_tensile_surface_stress_averaged_over_directions_N_per_m": 0.8, "outer_atoms_move_out_from_slab_middle_A": [{"Pd": -0.15, "Zn": -0.18}, {"Pd": -0.16}], "moment_within_spheres_of_topmost_atoms_μB": [{"Gd": 7.18}, {"Gd": 7.14}], "their_moment_within_spheres_in_the_crystal_μB": [{"Gd": 7.1}, {"Gd": 7.11}]}, "ground_state": {"method": "r²SCAN", "program": "dft", "energy_above_hull_meV_per_atom": 10, "magnetic_order": "antiferromagnetic"}, "notes_on_the_results": {"notes": ["The remaining notes are on the crystal's structure and ground state.", "The crystal lies 10 meV per atom above another structure of this formula, one built by analogy with a form of CePdZn, in space group Pnma."]}, "run_times": {"this_property": ["The learned potential PET-OMat, first guess at the structure, which DFT may not use (18 atoms): 7 s on 4 vCPUs (AMD EPYC).", "The learned potential PET-OMat, screening and relaxations of candidate slabs, 3 runs (at most 96 atoms): from 28 s (1 face) to 2.3 min (9 faces) on 16 vCPUs, summing to 4.1 min.", "r²SCAN relaxation in a fixed cell, 3 runs (spin-polarised, cell with vacuum): from 3.6 min (36 atoms, 25 k-points, 4 steps) to 6.7 min (54 atoms, 15 k-points, 5 steps) on 16 vCPUs (Intel Xeon), summing to 15 min.", "r²SCAN relaxation in a fixed cell (72 atoms, 15 k-points, spin-polarised, cell with vacuum, 5 steps): 11 min on 32 vCPUs (Intel Xeon).", "r²SCAN single point, 6 runs (spin-polarised): from 82 s (36 atoms, 49 k-points, cell with vacuum) to 13 min (54 atoms, 40 k-points, cell with vacuum) on 16 vCPUs, summing to 37 min.", "r²SCAN single point, 2 runs (spin-polarised): 9.7 min (36 atoms, 308 k-points) and 19 min (72 atoms, 28 k-points, cell with vacuum) on 32 vCPUs (Intel Xeon).", "Together these used 36 vCPU-hours.", "These runs were for 4 cuts of its faces together."]}}